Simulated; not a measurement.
{"material": "amorphous W₅₆Co₃₉Si₅", "nominal_atomic_percent": {"Co": 39.0, "Si": 5.0, "W": 56.0}, "how_its_cells_were_made": "The learned potential PET-OMat-S 1.0 cooled 6 melts of about 100 atoms (starting temperature 2600 to 3100 K) at 29 to 34 K/ps, with its pressure corrected to DFT's, to 45% of their starting temperature, and then to 300 K in a few ps. VASP, in r²SCAN at one k-point, with collinear spin from a ferromagnetic start, then relaxed each glass's atoms and volume at 0 K. So fast a quench leaves more disorder than a real glass has, and the composition may really crystallise or unmix.", "cell": "Number 5 of 6. One cell's values scatter about the glass's.", "atoms_in_the_cell": {"Co": 38, "Si": 5, "W": 55}, "structure": {"method": "A learned potential's quench, relaxed in r²SCAN by VASP.", "cubic_cell_side_angstrom": 11.06, "positions_angstrom": {"Co": [[5.33, 2.11, 9.78], [3.38, 4.79, 0.26], [4.99, 8.02, 5.73], [10.4, 5.52, 0.11], [0.49, 6.96, 8.33], [2.41, 4.74, 6.83], [4.73, 0.79, 7.86], [3.03, 5.93, 8.89], [2.73, 10.92, 10.62], [5.03, 4.44, 9.7], [9.84, 5.59, 2.6], [0.71, 9.39, 7.53], [8.7, 9.88, 10.44], [5.77, 1.3, 5.51], [9.4, 8.62, 8.61], [3.74, 1.75, 4.09], [9.54, 1.02, 0.09], [0.92, 8.72, 5.35], [4.77, 7.8, 8.19], [3.99, 10.87, 5.38], [10.06, 9.47, 1.2], [7.78, 1.15, 7.02], [4.0, 9.3, 1.35], [8.42, 9.81, 6.92], [1.11, 3.55, 0.05], [5.24, 3.36, 0.79], [6.02, 5.92, 0.71], [0.66, 4.57, 8.84], [8.51, 2.12, 3.08], [10.76, 7.89, 10.35], [7.31, 4.87, 6.98], [7.43, 3.82, 9.24], [5.13, 3.71, 4.91], [3.05, 2.04, 10.67], [3.35, 9.53, 7.06], [6.95, 8.84, 9.05], [9.75, 3.56, 10.1], [9.84, 1.51, 5.25]], "Si": [[11.05, 7.28, 1.6], [8.78, 1.82, 9.07], [8.18, 4.95, 0.25], [7.82, 9.21, 2.56], [10.16, 10.17, 5.28]], "W": [[2.94, 0.11, 2.51], [2.31, 3.85, 4.45], [6.02, 10.08, 6.83], [5.92, 1.97, 3.0], [9.42, 3.45, 7.23], [2.25, 0.4, 8.18], [7.22, 7.35, 7.11], [3.15, 8.84, 4.19], [5.07, 0.57, 0.71], [8.42, 7.45, 10.89], [4.2, 7.29, 10.85], [2.5, 7.27, 6.73], [3.09, 2.74, 1.86], [3.0, 3.37, 8.71], [7.23, 4.23, 2.65], [0.9, 9.65, 3.07], [5.94, 2.94, 7.48], [10.01, 7.76, 6.41], [5.33, 7.75, 2.92], [7.59, 0.23, 1.45], [0.83, 6.56, 4.14], [9.93, 0.26, 2.8], [6.31, 5.88, 4.76], [10.29, 0.38, 7.52], [6.33, 8.98, 0.5], [2.3, 8.54, 9.19], [1.29, 4.8, 2.17], [1.56, 6.31, 10.77], [7.78, 0.06, 4.59], [0.42, 2.0, 9.32], [0.76, 0.93, 0.97], [4.51, 4.94, 2.57], [7.37, 8.42, 4.86], [0.17, 5.32, 6.4], [4.66, 9.96, 9.53], [9.25, 5.79, 8.7], [5.48, 10.38, 3.41], [6.94, 0.25, 9.48], [0.08, 10.36, 9.85], [6.56, 6.28, 9.33], [7.67, 2.98, 5.17], [10.38, 3.76, 4.26], [0.83, 2.62, 6.63], [7.46, 2.53, 0.35], [3.48, 2.3, 6.38], [2.66, 7.12, 2.09], [9.8, 8.2, 3.64], [8.9, 5.73, 5.17], [10.08, 3.22, 1.53], [4.82, 5.47, 7.1], [1.61, 9.11, 0.6], [1.48, 0.13, 5.6], [7.72, 6.72, 2.43], [0.95, 1.82, 3.59], [3.55, 6.12, 4.65]]}}, "density": {"method": "The volume that VASP's r²SCAN gave after the learned potential's quench.", "known_error": "Against 31 measured amorphous metals it was 3% high on average, and its root-mean-square error in a change was 9%.", "g_per_cm3": 15.3}}